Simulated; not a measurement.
{"formula": "ZrHg", "space_group": "P4/mmm", "property": "a calculation that gave no result", "of": {"calculation": "the spins' linear response", "settings": {"transition": "Néel", "functional": "r2SCAN"}}, "method": {"name": "the spins' linear response, for the crystal as relaxed in r²SCAN", "program": "dft"}, "notes": ["The remaining notes are on the crystal's structure and ground state.", "r²SCAN can give a metal moments that are too large, or that the real one lacks, and can choose the wrong order."], "caution": "The crystal's structure or ground state is in some doubt; see the notes after the results.", "structure": {"cell": {"a": 3.18, "c": 4.223}, "sites": [["Zr", "1a", 0, 0, 0], ["Hg", "1d", 0.5, 0.5, 0.5]], "relaxed_in": "r²SCAN", "starting_structure": "a measured one from the Crystallography Open Database"}, "ground_state": {"method": "r²SCAN", "program": "dft", "energy_above_hull_meV_per_atom": 0, "magnetic_order": "antiferromagnetic", "kind_of_order_is_decided_in_this_method": false}, "notes_on_the_results": {"notes": ["The calculation in r²SCAN gave no ordering temperature. The response couldn't be completed, as happens where a moment dies on the finer mesh or the state is unstable, so there are no values.", "The remaining notes are on the crystal's structure and ground state.", "Learned potentials relaxed some other structures of this formula and put them higher, and DFT didn't calculate them, so one may still be lower.", "The magnetic order is undecided, since the lowest states are too close to rank with confidence.", "In its magnetic order, a distortion strains the crystal by up to 1.3% and shifts atoms by up to 0.02 Å, which is averaged out in the structure that is given."]}, "run_times": {"this_calculation": ["r²SCAN single point (8 atoms, 100 k-points, spin-polarised, light settings): 10 s on 4 vCPUs (AMD EPYC).", "r²SCAN single point with exchange couplings, stopped by an error (8 atoms, 600 k-points, spin-polarised): 61 s on 16 vCPUs (AMD EPYC).", "Together these used 17 vCPU-minutes."]}}